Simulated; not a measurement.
{"formula": "Ca3SbP", "space_group": "C2/m", "property": "refractive index and optical absorption", "method": {"name": "r²SCAN+rVV10 by independent particles, moved to HSE06's gap, without excitons, local fields, phonons or spin–orbit coupling", "program": "dft", "known_error": "In our tests on 54 crystals with direct gaps over 1.2 eV, it missed the refractive index measured below the gap by 3% on average, while Abbe numbers were about a quarter too high, and absorption near the edge was often only half the measured."}, "notes": ["If p, d or f levels of Sb form a band edge, spin–orbit coupling mixes them, which can brighten a weak or forbidden transition, though not one that parity forbids, and can shrink the spread between polarisations.", "The onsets share the error of HSE06's gap. In our tests on 150 semiconductors to which it gave 1 to 4 eV, HSE06 missed the measured gap by 0.3 eV on average, and was up to about 1 eV too narrow in ionic ones.", "The remaining notes are on the crystal's structure and ground state.", "Without spin–orbit coupling, a narrow gap in r²SCAN+rVV10 of a compound of Sb, Te, Hg or Tl can be too wide as well as too narrow."], "caution": "Some of these results are doubtful; see the notes after them.", "values": {"refractive_index_at_long_wavelengths": 2.74, "electronic_permittivity": 7.51, "refractive_index_at_589_nm": 3.38, "refractive_index_at_589_nm_by_polarisation": {"along b": 3.28, "at 26° from a": 3.37, "at 10° from c": 3.49}, "birefringence_at_long_wavelengths": 0.064, "birefringence_at_589_nm": 0.205, "abbe_number": null, "onset_of_direct_absorption_at_1_per_μm_eV": 1.91, "onset_above_band_gap_eV": 0.6, "onset_of_direct_absorption_at_10_per_μm_eV": 2.34, "direct_absorption_at_589_nm_per_μm": 1.7, "efficiency_of_an_ideal_solar_cell_0.5_μm_thick_by_direct_absorption_percent": 19.2}, "structure": {"cell": {"a": 8.537, "b": 14.49, "c": 5.125, "beta": 106.05}, "sites": [["Ca", "4g", 0, 0.1284, 0], ["Ca", "8j", 0.1695, 0.3708, 0.3559], ["Sb", "4i", 0.3042, 0, 0.1389], ["P", "4h", 0, 0.2153, 0.5]], "relaxed_in": "r²SCAN+rVV10", "starting_structure": "a calculated one from the Alexandria database"}, "ground_state": {"method": "r²SCAN+rVV10", "program": "dft", "energy_above_hull_meV_per_atom": 57, "magnetic_order": "none"}, "notes_on_the_results": {"notes": ["Every transition is moved up by 0.21 eV, which makes the least direct gap 1.33 eV, as in HSE06. That is also its band gap, to within 0.02 eV.", "The transition across r²SCAN+rVV10's least direct gap, at Γ, is weak: its Kane energy 2|p|²/m is 0.32 eV, as a mean over polarisations. The first transition at that point whose mean Kane energy is 1 eV or more lies 0.88 eV higher.", "Direct absorption that is under 1 per μm, but can still matter in a thick piece, begins at the least direct gap of 1.33 eV.", "Some polarisation reaches 1 per μm at 1.90 eV, and each has done so by 1.98 eV. But they don't all reach it at once until 2.22 eV.", "Up to 8 eV, the mean ε₂, smoothed by 0.1 eV, has a peak of 11 at 4.0 eV.", "Light of 589 nm lies above the direct gap, so the index there is the real part of a complex one, which we haven't tested and which can change fast with the wavelength. The mean index rises by 0.5742 from 656 to 486 nm, for an Abbe number of 4.2, which doesn't count, since the crystal absorbs at or near those wavelengths.", "Sunlight (AM1.5G) offers 35.6 mA/cm² above the band gap of 1.31 eV, of which a film 500 nm thick on a mirror, with no reflection at its front, absorbs 20.7. With only the radiative loss of a perfect absorber with that gap, a film's efficiency would be 19.2%.", "The remaining notes are on the crystal's structure and ground state.", "The crystal lies 57 meV per atom above another structure of this formula, one from Alexandria in space group Pnma."]}, "run_times": {"this_property": ["HSE06 single point with band energies (10 atoms, 60 k-points, bands at 4 k-points): 31 s on 16 vCPUs (Intel Xeon).", "r²SCAN+rVV10 single point with independent-particle optics (10 atoms, 60 k-points, 134 bands, k·p interpolation between the k-points): 58 s on 4 vCPUs (AMD EPYC).", "r²SCAN+rVV10 single point with independent-particle optics (10 atoms, 60 k-points, 1 k-point for the optics, 47 empty bands): 27 s on 4 vCPUs (AMD EPYC).", "Together these used 14 vCPU-minutes."]}}